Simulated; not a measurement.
{"formula": "BiInS2", "space_group": "C2/c", "property": "Seebeck coefficient against doping and temperature", "of": {"carriers": "holes"}, "method": {"name": "Boltzmann equation at a constant relaxation time, on HSE06's bands with spin–orbit coupling, as our own script fitted them to its levels and r²SCAN's", "program": "The DFT code and BoltzTraP2 26.3.1", "known_error": "In our tests on five undoped semimetals at 300 K, it had the wrong sign in two, and missed the measured coefficients by 8 to 79 μV/K, while it gave another, Fe₂VAl, a false gap of about 1 eV. In later tests with the DFT code on ScAs and WSi₂, whose bands overlap by over 1 eV, it had the right signs, and missed their small coefficients by up to 7 μV/K. Our only test on a doped crystal whose bands overlap by over 0.1 eV in r²SCAN was Cu₃SbSe₄, which is really a semiconductor, and there it missed measured coefficients by up to 370 μV/K. Our checks add no k-points between the lines that a note describes, so a value can occasionally be off by several times what they show, above all where many bands cross near an edge, as in a supercell."}, "notes": ["Each mass is that of one parabolic band with as many holes and the same conductivity or Seebeck coefficient. Those are of the holes alone, and count the undoped crystal's own among them. The Seebeck mass is null where no such band was found.", "While one sign of carrier conducts, the coefficient depends on how the relaxation time changes with energy, and not on its length. The second set of values has scattering in proportion to the density of states, which in doped crystals missed measurements by more, nearly always falling short, and sometimes had the wrong sign. Among undoped semimetals it had the measured sign in CoSi, NbP, NbAs, TaAs and ScAs, but on r²SCAN's bands not in Fe₂VAl.", "Doping only moves the Fermi level in the static crystal's bands, which is crude at 10²¹ per cm³. Phonon drag and polarons are left out, and whether the crystal can be so doped or so heated isn't calculated."], "caution": "Some of these results are doubtful; see the notes after them.", "values": {"net_doping_per_cm3": [1e+18, 1e+19, 1e+20, 1e+21], "seebeck_coefficient_microvolt_per_K": {"300 K": [-1, -1, -1, -2], "600 K": [-3, -3, -3, -5], "900 K": [-4, -4, -4, -9]}, "seebeck_coefficient_with_scattering_by_density_of_states_microvolt_per_K": {"300 K": [-2, -2, -3, -5], "600 K": [-4, -4, -5, -10], "900 K": [-6, -6, -7, -16]}, "seebeck_coefficient_by_axis_microvolt_per_K": {"best conducting": {"300 K": [-1, -1, -1, -1], "600 K": [-1, -1, -2, -5], "900 K": [-2, -2, -3, -11]}, "second": {"300 K": [-2, -2, -2, -3], "600 K": [-4, -4, -4, -5], "900 K": [-5, -5, -6, -8]}, "third": {"300 K": [null, null, null, null], "600 K": [null, null, null, null], "900 K": [null, null, null, null]}}, "conductivity_over_relaxation_time_1e18_per_ohm_m_s": {"300 K": [260, 260, 260, 250], "600 K": [260, 260, 250, 240], "900 K": [250, 250, 250, 240]}, "conductivity_over_relaxation_time_by_axis_1e18_per_ohm_m_s": {"best conducting": {"300 K": [390, 390, 380, 380], "600 K": [380, 380, 380, 370], "900 K": [380, 380, 380, 370]}, "second": {"300 K": [380, 380, 370, 360], "600 K": [380, 380, 370, 360], "900 K": [370, 370, 370, 350]}, "third": {"300 K": [null, null, null, null], "600 K": [null, null, null, null], "900 K": [null, null, null, null]}}, "undoped_seebeck_coefficient_microvolt_per_K": {"300 K": -1, "600 K": -3, "900 K": -4}, "undoped_seebeck_coefficient_with_scattering_by_density_of_states_microvolt_per_K": {"300 K": -2, "600 K": -4, "900 K": -6}, "undoped_seebeck_coefficient_by_axis_microvolt_per_K": {"best conducting": {"300 K": -1, "600 K": -1, "900 K": -2}, "second": {"300 K": -2, "600 K": -4, "900 K": -5}, "third": {"300 K": null, "600 K": null, "900 K": null}}, "undoped_conductivity_over_relaxation_time_1e18_per_ohm_m_s": {"300 K": 260, "600 K": 260, "900 K": 250}, "undoped_conductivity_over_relaxation_time_by_axis_1e18_per_ohm_m_s": {"best conducting": {"300 K": 390, "600 K": 380, "900 K": 380}, "second": {"300 K": 380, "600 K": 380, "900 K": 370}, "third": {"300 K": null, "600 K": null, "900 K": null}}, "undoped_carriers_of_each_sign_per_cm3": {"300 K": 3e+21, "600 K": 3e+21, "900 K": 3e+21}, "fermi_level_below_the_valence_band_top_eV": {"300 K": [1.37, 1.37, 1.39, 1.54], "600 K": [1.37, 1.37, 1.39, 1.54], "900 K": [1.37, 1.37, 1.39, 1.54]}, "conductivity_mass_in_electron_masses": {"300 K": [0.64, 0.64, 0.64, 0.68], "600 K": [0.64, 0.64, 0.65, 0.68], "900 K": [0.65, 0.65, 0.65, 0.69]}, "seebeck_mass_in_electron_masses": {"300 K": [null, null, null, null], "600 K": [0.3, 0.3, 0.29, 0.2], "900 K": [0.29, 0.29, 0.28, 0.14]}, "overlap_of_these_bands_eV": 2.25}, "structure": {"cell": {"a": 17.09, "b": 3.641, "c": 6.649, "beta": 105.08}, "sites": [["Bi", "4a", 0, 0, 0], ["In", "4c", 0.25, 0.25, 0], ["S", "8f", 0.1614, 0.2331, 0.6107]], "relaxed_in": "r²SCAN+rVV10", "starting_structure": "a calculated one from the Alexandria database"}, "ground_state": {"method": "r²SCAN+rVV10", "program": "dft", "energy_above_hull_meV_per_atom": 43, "magnetic_order": "none"}, "notes_on_the_results": {"notes": ["The bands are r²SCAN's, corrected by a fit to HSE06's own levels at 46 k-points. Near the edges the fit misses a point that is left out of it by about 2 meV, on average.", "The bands have an overlap of 2.25 eV. A narrow gap or an overlap can change much with the method, and these results with it. HSE06 was made self-consistent on a thin k-mesh, which can widen a narrow gap by about 0.05 eV.", "Within 0.3 eV of their top, the valence bands have maxima at Γ (one valley).", "The sums count the calculated bands' states within 1.2 eV of the band edges, with BoltzTraP2's limit on the Fermi function's argument (fd._FD_XMAX) set to 60. For the second set, our script finds the mean squared velocity at each energy in bins of 0.005 meV, on up to eight randomly shifted k-meshes.", "BoltzTraP2 interpolated the bands from 1,279 k-points that symmetry leaves distinct, and misses further points in and around the overlap by about 3 meV. The crystal's lattice planes lie up to 8.3 Å apart, so each k-point near a band edge was put on a line of 16 across the zone, at right angles to those planes. As a check, the sums were repeated with lines of half as many, and with a Fourier series that is smoother from one line to the next, and on a coarser mesh of the interpolated bands, each time with other random shifts. That changes the given tables of Seebeck coefficients and conductivities by 5% or less, with a coefficient's size taken as at least 86 μV/K and at most 500. The values along an axis are null wherever it conducts under 2% as well as the best, since the fit's errors of a few meV can exceed the bands' own dispersion along it.", "If the real crystal has a gap, even HSE06 may leave it too narrow or closed, since the structure was relaxed without one, which can move the bonds that set it.", "The undoped crystal's own electrons and holes change the coefficient by 10 μV/K or more up to 10²¹ per cm³ at 300 K, up to 10²¹ at 600 K and up to 10²¹ at 900 K, and the second set's often at heavier doping and lower temperature too. Those values, of which some even have their sign reversed, hang on the overlap, and on giving electrons and holes the same relaxation time.", "The undoped values hang on the overlap, and the coefficient above all on the assumption that electrons and holes have the same relaxation time.", "The values without an axis are for grains of all orientations side by side. In so low a symmetry the axes are the conductivity's principal ones, which are found anew at each doping and temperature. It can conduct under 5% as well along the third as it does at best, so the coefficient there is of little use, and a few carriers of the other sign can set it.", "No doping that was calculated gives the coefficient the carriers' own sign, so they have no power factor.", "The remaining notes are on the crystal's structure and ground state.", "Another structure of this formula, one from Alexandria in space group P2_1/m, lies 13 meV per atom below the crystal."]}, "run_times": {"this_property": ["r²SCAN single point (8 atoms, 60 k-points): 7 s on 4 vCPUs (AMD EPYC).", "r²SCAN single point (8 atoms, 480 k-points): 8 s on 16 vCPUs (AMD EPYC).", "r²SCAN single point with band energies (8 atoms, 240 k-points, bands at 296 k-points): 8 s on 16 vCPUs (AMD EPYC).", "r²SCAN+SOC single point with band energies, 10 runs (8 atoms, 288 k-points): from 13 s (bands at 12 k-points) to 53 s (bands at 132 k-points) on 16 vCPUs, summing to 5.6 min.", "Gaussian-process model of a hybrid's correction to the bands, 3 runs: 2 s each on 4 vCPUs (AMD EPYC), summing to 6 s.", "HSE06+SOC single point with band energies, 2 runs (8 atoms, 30 k-points, light settings): 61 s (bands at 19 k-points) and 3.0 min (bands at 15 k-points) on 16 vCPUs.", "r²SCAN+SOC single point with band energies, 4 runs (8 atoms, 288 k-points): from 41 s (bands at 162 k-points) to 3.4 min (bands at 161 k-points) on 16 vCPUs (Intel Xeon), summing to 7.1 min.", "BoltzTraP2, band interpolation and Boltzmann transport, 4 runs (8 atoms): from 73 s to 2.0 min (both of those: 13 bands, 1,279 irreducible k-points) on 4 vCPUs (AMD EPYC), summing to 6.6 min.", "BoltzTraP2, band interpolation and search for valleys (8 atoms, 13 bands, 639 irreducible k-points): 34 s on 4 vCPUs (AMD EPYC).", "Together these used 5.0 vCPU-hours."]}}